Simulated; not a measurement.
{"material": "I4₁/a SrWO₄(001) on Pnma GeSe(001)", "family": "junctions of semiconductors and insulators", "design": {"substrate": "GeSe", "film": "SrWO4", "fit": 1}, "method": "One abrupt interface between two stoichiometric slabs in vacuum, at 0 K, with the film strained to the substrate. Indices are on the axes of each space group's standard setting. Each crystal was relaxed beforehand in r²SCAN+rVV10 in VASP. The learned potential PET-MAD ranked its faces and endings, and with D3 chose the arrangement, and but for magnetic metals and some other magnets set the film's thinning and inner displacements and each slab's far face, which DFT holds as they are. r²SCAN+rVV10 in our DFT code (PAW, 480 eV, dipole correction) relaxed up to 6 Å on each side of the interface, and the same atoms of each slab alone, for up to three pairs of endings. The values are those of the pair with the highest work of separation less the cost of its two cuts, which is the potential's less what the bare slabs gain in DFT. Band edges are those of the unstrained bulk crystals in HSE06, plus any spin–orbit shift from r²SCAN in VASP, lined up by the atoms' potentials in each slab's middle, and followed to the interface along any field there.", "check_against_measurements": {"summary": "The valence offsets were compared with published measurements on 103 pairs, whatever face was measured, and the conduction offsets on 40, many of them derived from measured gaps. They were 0.91 and 0.93 eV off (root mean square). Half of the valence offsets were within 0.38 eV, but 19 missed by over 1 eV, and the worst by 3.9 eV. Sorted afterwards, those with a face that is said to be made neutral by a partly filled plane, or with a warning of a field, did no better than predicting no change, and those with a gap of over 6 eV were about 1.2 eV off. The work and the dipole are unchecked. About a fifth of the library was added after this comparison: most of its magnets, ordered alloys and semimetals, every crystal of over 24 atoms, and those with Pr, Nd or a noble gas.", "properties": {"valence offset": {"bar": "missed, with a mean error in a change of 0.92 eV, against a bar of 0.35 and 1.76 for predicting no change", "least_change_taken_as_resolved": "0.95 eV"}, "conduction offset": {"bar": "missed, with a mean error in a change of 0.70 eV, against a bar of 0.35 and 1.42 for predicting no change", "least_change_taken_as_resolved": "0.95 eV"}}}, "known_limit": "Our DFT code often warns that a k-mesh, which is shifted off Γ, lacks the crystal's symmetry. For 107 bulk crystals with that warning, the HSE06 gaps were within 0.1 eV of VASP's. Its effect on the slabs is untested.", "warnings": ["Nothing tests how far the two crystals would react in time, or whether this interface could be grown. Other faces, endings or oxygen contents can give very different values."], "caution": "Some of these results are doubtful; see the notes after them.", "substrate": {"formula": "GeSe", "space_group": "Pnma", "lattice_lengths_A": [10.904, 3.785, 4.571], "face": "(001)", "cells_in_the_ending": 1, "outer_planes_before_relaxing": "Ge, Se₂ at 1.8 Å, Ge at 2.3 Å", "on_the_relaxed_bare_face": "each element's outermost atom lies at a depth of 0.0 Å for Ge and 1.3 Å for Se", "hse06_gap_eV": 1.33, "r2scan_rvv10_gap_without_spin_orbit_coupling_eV": 1.04, "spin_orbit_coupling_included": true, "bare_ionisation_energy_eV": 4.86, "bare_electron_affinity_eV": 3.53}, "film": {"formula": "SrWO4", "space_group": "I4_1/a", "lattice_lengths_A": [5.406, 5.406, 11.843], "face": "(001)", "cells_in_the_ending": 1, "outer_planes_before_relaxing": "O₂, SrW at 1.0 Å, O₂ at 2.0 Å, O₂ at 3.0 Å", "on_the_relaxed_bare_face": "each element's outermost atom lies at a depth of 0.0 Å for O, 0.9 Å for Sr and 1.0 Å for W", "note": "The lattice lengths are the unstrained crystal's, and the bare levels the strained film's.", "hse06_gap_eV": 5.95, "r2scan_rvv10_gap_without_spin_orbit_coupling_eV": 4.91, "spin_orbit_coupling_included": true, "bare_ionisation_energy_eV": 8.23, "bare_electron_affinity_eV": 2.28}, "fit": "3 cells of SrWO₄(001) on 2 of GeSe(001), with [110] along [010], in 82.6 Å² and 206 atoms; the film is strained by −1.0% and −4.9% in the plane and +3.1% along its normal", "values": {"valence_offset_eV": -3.25, "conduction_offset_eV": 1.37, "work_of_separation_J_per_m2": 0.27, "shortest_distance_across_A": 2.9, "interface_dipole_eV": 0.12, "alignment": "straddling (type I), with the lower conduction edge in GeSe and the higher valence edge in GeSe"}, "standard_errors": {}, "definitions": {"valence_offset_eV": "The film's valence edge less the substrate's.", "conduction_offset_eV": "The film's conduction edge less the substrate's.", "work_of_separation_J_per_m2": "The energy to part the interface into two relaxed slabs, with the film still strained.", "shortest_distance_across_A": "The shortest distance between an atom of the substrate and one of the film.", "interface_dipole_eV": "How far joining raises the film's levels against the substrate's, from where a common vacuum level puts them."}, "search": ["the learned potential PET-MAD, with D3's dispersion, relaxed 32 placings, and has a work of separation of 0.27 J/m² for this one", "GeSe ends, before relaxing and in one cell of its face, in Ge, Se₂ at 1.8 Å, Ge at 2.3 Å", "SrWO₄ ends, before relaxing and in one cell of its face, in O₂, SrW at 1.0 Å, O₂ at 2.0 Å, O₂ at 3.0 Å"], "other_endings": [], "bonding": "shortest distance across 2.90 Å (O–Ge, the film's atom first); contacts within 1.17 times their covalent radii and 0.7 Å of both atoms' shortest: Sr–Ge 2.4 per nm² at 3.37–3.43 Å", "structure": {"cell_A": [[-7.571, 0.0, 0.0], [-3.785, -10.904, 0.0], [0.0, 0.0, 60.48]], "symbols": "Ge Se Se Ge Ge Se Se Ge Ge Se Se Ge Ge Se Se Ge Ge Se Se Ge Ge Se Se Ge Ge Se Se Ge Ge Se Se Ge Ge Se Se Ge Ge Se Se Ge Ge Se Se Ge Ge Se Se Ge Ge Se Se Ge Ge Se Se Ge Ge Se Se Ge Ge Se Se Ge Ge Se Se Ge Ge Se Se Ge Ge Se Se Ge Ge Se Se Ge O O Sr W O O O O Sr W O O O O Sr W O O O O Sr W O O O O Sr W O O O O Sr W O O O O Sr W O O O O Sr W O O O O Sr W O O O O Sr W O O O O Sr W O O O O Sr W O O O O Sr W O O O O Sr W O O O O Sr W O O O O Sr W O O O O Sr W O O O O Sr W O O O O Sr W O O O O Sr W O O O O Sr W O O", "substrate_atoms": 80, "positions_from_the_learned_potential_A": [[-4.73, -10.39, 7.65], [-6.62, -9.37, 9.01], [-4.73, -1.71, 8.93], [-6.63, -6.8, 9.47], [-6.63, -1.33, 10.61], [-4.73, -7.1, 11.14], [-6.62, -3.82, 11.22], [-4.73, -9.61, 11.79], [-4.73, -4.09, 12.92], [-6.62, -9.29, 13.48], [-4.73, -1.61, 13.58], [-6.62, -6.8, 14.06], [-6.62, -1.34, 15.29], [-4.73, -7.06, 15.76], [-6.62, -3.84, 15.87], [-4.73, -9.56, 16.35], [-4.73, -4.11, 17.57], [-6.62, -9.29, 18.05], [-4.73, -1.61, 18.15], [-6.62, -6.8, 18.63], [-6.62, -1.34, 19.86], [-4.73, -7.06, 20.34], [-6.62, -3.84, 20.44], [-4.73, -9.56, 20.92], [-4.73, -4.11, 22.14], [-6.62, -9.29, 22.62], [-4.73, -1.61, 22.72], [-6.62, -6.8, 23.2], [-6.62, -1.34, 24.43], [-4.73, -7.06, 24.91], [-6.62, -3.83, 24.98], [-4.72, -9.55, 25.58], [-4.72, -4.15, 26.66], [-6.61, -9.3, 27.29], [-4.73, -1.63, 27.34], [-6.62, -6.8, 27.85], [-6.64, -1.37, 29.02], [-4.72, -7.12, 29.55], [-6.63, -3.93, 29.31], [-4.73, -4.91, 30.72], [-8.52, -10.39, 7.65], [-10.41, -9.37, 9.01], [-0.95, -1.71, 8.93], [-2.84, -6.8, 9.47], [-2.84, -1.33, 10.61], [-8.52, -7.1, 11.14], [-2.84, -3.82, 11.22], [-8.52, -9.61, 11.79], [-8.52, -4.09, 12.92], [-10.41, -9.29, 13.48], [-0.95, -1.61, 13.58], [-2.84, -6.8, 14.06], [-2.84, -1.34, 15.29], [-8.52, -7.06, 15.76], [-2.84, -3.84, 15.87], [-8.52, -9.56, 16.35], [-8.52, -4.11, 17.57], [-10.41, -9.29, 18.05], [-0.95, -1.61, 18.15], [-2.84, -6.8, 18.63], [-2.84, -1.34, 19.86], [-8.52, -7.06, 20.34], [-2.84, -3.84, 20.44], [-8.52, -9.56, 20.92], [-8.52, -4.11, 22.14], [-10.41, -9.29, 22.62], [-0.95, -1.61, 22.72], [-2.84, -6.8, 23.2], [-2.84, -1.34, 24.43], [-8.52, -7.06, 24.91], [-2.84, -3.83, 24.97], [-8.51, -9.55, 25.59], [-8.52, -4.15, 26.67], [-10.41, -9.28, 27.29], [-0.96, -1.63, 27.32], [-2.83, -6.78, 27.85], [-2.83, -1.36, 29.02], [-8.51, -7.15, 29.54], [-2.82, -3.94, 29.39], [-8.48, -4.88, 30.71], [-4.48, -4.43, 52.83], [-5.01, -8.9, 52.83], [-4.73, -6.67, 51.83], [-8.52, -6.66, 51.8], [-7.01, -6.34, 50.89], [-2.46, -6.96, 50.86], [-4.31, -5.17, 49.82], [-5.16, -8.14, 49.81], [-6.63, -4.85, 48.84], [-6.63, -8.49, 48.85], [-6.98, -7.09, 47.81], [-2.49, -6.25, 47.81], [-4.37, -8.08, 46.81], [-5.11, -5.25, 46.81], [-8.52, -6.67, 45.76], [-4.73, -6.67, 45.79], [-3.31, -6.32, 44.78], [-6.15, -7.02, 44.77], [-4.26, -8.84, 43.72], [-5.21, -4.5, 43.72], [-2.84, -4.85, 42.74], [-10.41, -8.49, 42.7], [-3.21, -7.07, 41.69], [-6.26, -6.27, 41.69], [-4.37, -4.45, 40.71], [-5.11, -8.89, 40.7], [-4.73, -6.67, 39.65], [-8.52, -6.67, 39.69], [-7.1, -6.32, 38.67], [-9.93, -7.02, 38.67], [-4.28, -5.22, 37.55], [-5.17, -8.12, 37.58], [-6.64, -4.86, 36.62], [-6.6, -8.49, 36.59], [-6.96, -7.07, 35.58], [-2.49, -6.27, 35.54], [-4.37, -8.16, 34.62], [-5.05, -5.21, 34.57], [-8.44, -6.7, 33.54], [-4.66, -6.69, 33.65], [-3.23, -6.46, 32.61], [-6.06, -7.01, 32.61], [-8.27, -8.07, 52.83], [-5.01, -1.63, 52.83], [-8.52, -10.3, 51.83], [-4.74, -10.3, 51.8], [-10.79, -9.98, 50.89], [-6.24, -10.6, 50.86], [-8.09, -8.81, 49.82], [-5.16, -0.87, 49.81], [-10.41, -8.49, 48.84], [-6.63, -1.22, 48.85], [-10.76, -10.72, 47.81], [-6.28, -9.89, 47.81], [-4.37, -0.82, 46.81], [-8.89, -8.89, 46.81], [-4.73, -10.3, 45.76], [-8.52, -10.3, 45.79], [-7.1, -9.95, 44.78], [-9.93, -10.65, 44.77], [-4.26, -1.57, 43.72], [-8.99, -8.13, 43.72], [-6.62, -8.49, 42.74], [-2.84, -1.22, 42.7], [-7.0, -10.71, 41.69], [-10.04, -9.9, 41.69], [-8.15, -8.08, 40.71], [-5.11, -1.62, 40.7], [-8.52, -10.3, 39.65], [-4.73, -10.3, 39.69], [-10.88, -9.95, 38.67], [-6.15, -10.65, 38.67], [-8.04, -8.86, 37.57], [-5.2, -0.85, 37.6], [-10.38, -8.49, 36.63], [-6.64, -1.21, 36.63], [-10.76, -10.7, 35.61], [-6.26, -9.91, 35.58], [-4.37, -0.89, 34.6], [-8.84, -8.85, 34.55], [-4.65, -10.34, 33.55], [-8.44, -10.33, 33.61], [-7.0, -10.06, 32.63], [-9.85, -10.66, 32.59], [-0.7, -0.8, 52.83], [-8.8, -5.26, 52.83], [-8.52, -3.03, 51.83], [-4.74, -3.03, 51.8], [-3.22, -2.71, 50.89], [-6.24, -3.33, 50.86], [-8.09, -1.54, 49.82], [-8.95, -4.51, 49.81], [-2.84, -1.22, 48.84], [-2.84, -4.85, 48.85], [-3.19, -3.45, 47.81], [-6.28, -2.62, 47.81], [-8.15, -4.45, 46.81], [-1.32, -1.62, 46.81], [-4.73, -3.04, 45.76], [-8.52, -3.03, 45.79], [-7.1, -2.68, 44.78], [-2.36, -3.38, 44.77], [-8.04, -5.2, 43.72], [-1.42, -0.86, 43.72], [-6.62, -1.22, 42.74], [-6.63, -4.85, 42.7], [-7.0, -3.44, 41.69], [-2.47, -2.63, 41.69], [-0.58, -0.82, 40.71], [-8.89, -5.25, 40.7], [-8.52, -3.04, 39.65], [-4.73, -3.03, 39.69], [-3.31, -2.68, 38.67], [-6.15, -3.38, 38.67], [-8.08, -1.57, 37.62], [-8.98, -4.48, 37.54], [-2.87, -1.22, 36.65], [-2.85, -4.85, 36.56], [-3.2, -3.43, 35.55], [-6.3, -2.64, 35.62], [-8.2, -4.48, 34.52], [-1.32, -1.54, 34.68], [-4.93, -3.0, 33.55], [-1.11, -2.98, 33.65], [-7.32, -2.57, 32.59], [-2.58, -3.15, 32.67]], "relaxed_positions_A": [[-4.73, -10.39, 7.65], [-6.62, -9.37, 9.01], [-4.73, -1.71, 8.93], [-6.63, -6.8, 9.47], [-6.63, -1.33, 10.61], [-4.73, -7.1, 11.14], [-6.62, -3.82, 11.22], [-4.73, -9.61, 11.79], [-4.73, -4.09, 12.92], [-6.62, -9.29, 13.48], [-4.73, -1.61, 13.58], [-6.62, -6.8, 14.06], [-6.62, -1.34, 15.29], [-4.73, -7.06, 15.76], [-6.62, -3.84, 15.87], [-4.73, -9.56, 16.35], [-4.73, -4.11, 17.57], [-6.62, -9.29, 18.05], [-4.73, -1.61, 18.15], [-6.62, -6.8, 18.63], [-6.62, -1.34, 19.86], [-4.73, -7.06, 20.34], [-6.62, -3.84, 20.44], [-4.73, -9.56, 20.92], [-4.73, -4.11, 22.14], [-6.62, -9.29, 22.62], [-4.73, -1.61, 22.72], [-6.62, -6.8, 23.2], [-6.62, -1.34, 24.43], [-4.73, -7.06, 24.91], [-6.62, -3.83, 25.01], [-4.73, -9.54, 25.58], [-4.73, -4.16, 26.68], [-6.62, -9.29, 27.31], [-4.72, -1.61, 27.35], [-6.62, -6.81, 27.87], [-6.64, -1.39, 29.03], [-4.72, -7.15, 29.58], [-6.64, -3.96, 29.25], [-4.75, -4.9, 30.7], [-8.52, -10.39, 7.65], [-10.41, -9.37, 9.01], [-0.95, -1.71, 8.93], [-2.84, -6.8, 9.47], [-2.84, -1.33, 10.61], [-8.52, -7.1, 11.14], [-2.84, -3.82, 11.22], [-8.52, -9.61, 11.79], [-8.52, -4.09, 12.92], [-10.41, -9.29, 13.48], [-0.95, -1.61, 13.58], [-2.84, -6.8, 14.06], [-2.84, -1.34, 15.29], [-8.52, -7.06, 15.76], [-2.84, -3.84, 15.87], [-8.52, -9.56, 16.35], [-8.52, -4.11, 17.57], [-10.41, -9.29, 18.05], [-0.95, -1.61, 18.15], [-2.84, -6.8, 18.63], [-2.84, -1.34, 19.86], [-8.52, -7.06, 20.34], [-2.84, -3.84, 20.44], [-8.52, -9.56, 20.92], [-8.52, -4.11, 22.14], [-10.41, -9.29, 22.62], [-0.95, -1.61, 22.72], [-2.84, -6.8, 23.2], [-2.84, -1.34, 24.43], [-8.52, -7.06, 24.91], [-2.84, -3.83, 25.0], [-8.52, -9.54, 25.6], [-8.52, -4.16, 26.69], [-10.42, -9.27, 27.3], [-0.96, -1.61, 27.32], [-2.83, -6.78, 27.86], [-2.82, -1.38, 29.04], [-8.52, -7.18, 29.57], [-2.82, -3.97, 29.34], [-8.48, -4.88, 30.69], [-4.49, -4.43, 52.8], [-5.02, -8.89, 52.81], [-4.74, -6.66, 51.8], [-8.53, -6.66, 51.77], [-7.01, -6.34, 50.86], [-2.47, -6.96, 50.83], [-4.32, -5.17, 49.79], [-5.17, -8.14, 49.78], [-6.63, -4.85, 48.82], [-6.63, -8.48, 48.82], [-6.99, -7.09, 47.79], [-2.5, -6.25, 47.79], [-4.37, -8.08, 46.78], [-5.12, -5.25, 46.78], [-8.53, -6.67, 45.73], [-4.74, -6.67, 45.76], [-3.32, -6.31, 44.75], [-6.16, -7.02, 44.75], [-4.26, -8.83, 43.7], [-5.21, -4.5, 43.69], [-2.85, -4.85, 42.71], [-10.42, -8.49, 42.68], [-3.22, -7.07, 41.66], [-6.26, -6.27, 41.66], [-4.37, -4.45, 40.68], [-5.12, -8.89, 40.68], [-4.74, -6.67, 39.63], [-8.53, -6.67, 39.66], [-7.11, -6.31, 38.65], [-9.94, -7.02, 38.64], [-4.28, -5.21, 37.55], [-5.18, -8.13, 37.57], [-6.64, -4.85, 36.61], [-6.61, -8.49, 36.57], [-6.95, -7.06, 35.57], [-2.5, -6.28, 35.54], [-4.38, -8.16, 34.61], [-5.02, -5.2, 34.61], [-8.44, -6.69, 33.53], [-4.66, -6.68, 33.65], [-3.22, -6.45, 32.62], [-6.06, -6.97, 32.62], [-8.28, -8.06, 52.8], [-5.02, -1.62, 52.81], [-8.53, -10.3, 51.8], [-4.75, -10.29, 51.77], [-10.8, -9.98, 50.86], [-6.25, -10.6, 50.83], [-8.1, -8.8, 49.79], [-5.17, -0.87, 49.78], [-10.42, -8.48, 48.82], [-6.63, -1.21, 48.82], [-10.77, -10.72, 47.79], [-6.29, -9.88, 47.79], [-4.37, -0.81, 46.78], [-8.9, -8.89, 46.78], [-4.74, -10.3, 45.73], [-8.53, -10.3, 45.76], [-7.11, -9.95, 44.75], [-9.94, -10.65, 44.75], [-4.26, -1.56, 43.7], [-9.0, -8.13, 43.69], [-6.63, -8.49, 42.71], [-2.85, -1.22, 42.68], [-7.01, -10.7, 41.66], [-10.05, -9.9, 41.66], [-8.16, -8.08, 40.68], [-5.12, -1.62, 40.68], [-8.53, -10.3, 39.63], [-4.74, -10.3, 39.66], [-10.89, -9.95, 38.65], [-6.16, -10.65, 38.64], [-8.05, -8.85, 37.57], [-5.21, -0.86, 37.6], [-10.39, -8.48, 36.61], [-6.65, -1.21, 36.61], [-10.75, -10.69, 35.58], [-6.27, -9.91, 35.56], [-4.4, -0.88, 34.63], [-8.82, -8.84, 34.58], [-4.65, -10.33, 33.52], [-8.45, -10.32, 33.63], [-7.01, -10.06, 32.64], [-9.84, -10.62, 32.6], [-0.71, -0.8, 52.8], [-8.81, -5.26, 52.81], [-8.53, -3.03, 51.8], [-4.75, -3.03, 51.77], [-3.23, -2.71, 50.86], [-6.25, -3.33, 50.83], [-8.1, -1.53, 49.79], [-8.95, -4.51, 49.78], [-2.85, -1.22, 48.82], [-2.85, -4.85, 48.82], [-3.2, -3.45, 47.79], [-6.29, -2.61, 47.79], [-8.16, -4.45, 46.78], [-1.33, -1.62, 46.78], [-4.74, -3.03, 45.73], [-8.53, -3.03, 45.76], [-7.11, -2.68, 44.75], [-2.37, -3.38, 44.75], [-8.05, -5.2, 43.7], [-1.43, -0.86, 43.69], [-6.63, -1.22, 42.71], [-6.63, -4.85, 42.68], [-7.01, -3.44, 41.66], [-2.48, -2.63, 41.66], [-0.59, -0.81, 40.68], [-8.9, -5.25, 40.68], [-8.53, -3.03, 39.63], [-4.74, -3.03, 39.66], [-3.32, -2.68, 38.65], [-6.16, -3.38, 38.64], [-8.08, -1.56, 37.61], [-8.99, -4.49, 37.54], [-2.86, -1.21, 36.63], [-2.86, -4.85, 36.55], [-3.18, -3.42, 35.54], [-6.31, -2.64, 35.61], [-8.21, -4.48, 34.52], [-1.29, -1.54, 34.69], [-4.91, -3.0, 33.56], [-1.09, -2.97, 33.64], [-7.3, -2.55, 32.59], [-2.57, -3.11, 32.67]], "largest_force_eV_per_A": 0.056}, "notes_on_the_results": {"warnings": ["The calculated cell of GeSe differs in shape from its measured one by over 5%, so the fit and the strains may not be the real crystal's."]}, "run_times": ["structure search with the learned potential PET-MAD and D3 (206 atoms): 536 s on 16 vCPUs (AMD EPYC).", "r²SCAN+rVV10 potentials and edges of a bulk crystal in our DFT code, 2 runs (8 to 12 atoms): 6 to 7 s each on 16 vCPUs (AMD EPYC).", "HSE06 band edges of a bulk crystal in our DFT code, 2 runs (8 to 12 atoms): 10 to 15 s each on 16 vCPUs (AMD EPYC, Intel Xeon).", "r²SCAN+rVV10 relaxation of a slab in our DFT code, 3 runs (80 to 206 atoms): 92 to 496 s each on 16 vCPUs (AMD EPYC, Intel Xeon).", "r²SCAN+rVV10 single point of a slab in our DFT code, 3 runs (80 to 206 atoms): 112 to 318 s each on 16 vCPUs (AMD EPYC, Intel Xeon)."]}